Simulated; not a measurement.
{"formula": "YCoSi", "space_group": "P4/nmm", "property": "relaxed structure and formation energy", "method": {"name": "r²SCAN", "program": "dft", "known_error": "On magnetic metals in our tests, it missed measured formation enthalpies by 0.08 eV per atom and volumes by 2% on average. Its competing phases and elements may have used one too. Put on one zero, their energies agreed within 0.13 meV per atom in nine of ten, but about one magnetic run in fifty ended in another state."}, "notes": ["A learned potential took the relaxation's first steps, and DFT finished it. No distortion of lower symmetry was looked for, except any that an order of spins or orbitals brings, so the crystal may be unstable against one.", "The hull is built from a list of measured and predicted phases of these elements, in the same method. Most of those were relaxed by a learned potential and then loosely by DFT, which in a few left the potential's cell as it was.", "In our tests the cohesive energies of 22 transition metals missed by 0.4 eV per atom on average, and a compound carries its elements' errors in proportion.", "The states at the Fermi level are averaged over about 0.1 eV.", "The formation energy is relative to hcp Y (ferromagnetic in r²SCAN, unlike the real metal; the moments lower that metal by about 40 meV per Y atom), ferromagnetic fcc Co (lower in r²SCAN than its usual form) and diamond Si.", "r²SCAN puts the magnetic metals Cr, Fe and Co too low in energy beside many of their compounds, so one that has been made can seem unstable, most of all where that element is among its competing phases. In our tests, the formation energies of CoSb, Co₂P, Zr₂Co, HfCo₂, FeGe, FeSi and Cr₃Si lay about 0.1 to 0.2 eV per atom above measured ones, but those of Pt's alloys with Cr or Fe (CrPt₃, FePt, FePt₃ and Fe₃Pt) lay about as far below.", "r²SCAN can give a metal moments that are too large, or that the real one lacks, and can choose the wrong order."], "caution": "Some of these results are doubtful; see the notes after them.", "values": {"formation_energy_eV_per_atom": -0.712, "energy_above_hull_meV_per_atom": 0, "cohesive_energy_eV_per_atom": 5.22, "band_gap_eV": 0.0, "states_at_fermi_level_per_eV_per_atom": 0.45, "unenhanced_sommerfeld_coefficient_mJ_per_K2_per_mol_of_atoms": 1.06, "density_g_per_cm3": 5.55, "volume_Å3_per_atom": 17.54, "magnetic_order": "antiferromagnetic", "kind_of_order_is_decided_in_this_method": true, "net_moment_μB_per_formula_unit": 0.0, "dimensions_of_bonding": 3, "is_polar": false, "nearest_neighbours_Å": {"Co–Si": 2.34, "Y–Co": 2.87}, "neighbours": {"Y": "4 Co at 2.87 Å, 6 Si (4 at 2.96 and 2 at 3.26 Å) and 4 Y at 3.73 Å", "Co": "4 Si at 2.34 Å, 4 Co at 2.84 Å and 4 Y at 2.87 Å", "Si": "4 Co at 2.34 Å and 6 Y (4 at 2.96 and 2 at 3.26 Å)"}, "shortest_distances_of_other_pairs_Å": {"Si–Si": 3.73}, "lowest_mixture_of_other_formulas": [{"formula": "YCo2Si2", "space_group": "I4/mmm", "share_of_atoms": 0.563, "formation_energy_eV_per_atom": -0.76, "structure_is_from": "the Materials Project"}, {"formula": "Y5Si3", "space_group": "P6_3/mcm", "share_of_atoms": 0.288, "formation_energy_eV_per_atom": -0.784, "structure_is_from": "the Materials Project"}, {"formula": "Y3Co8", "space_group": "Im-3m", "share_of_atoms": 0.149, "formation_energy_eV_per_atom": -0.14, "structure_is_by_analogy": true}], "energy_above_that_mixture_meV_per_atom": -37}, "structure": {"origin_choice": 2, "cell": {"a": 4.018, "c": 6.519}, "sites": [["Y", "2c", 0.25, 0.25, 0.3148], ["Co", "2a", 0.75, 0.25, 0], ["Si", "2c", 0.25, 0.25, 0.8149]], "relaxed_in": "r²SCAN", "before_relaxation": {"source": "a calculated one from the Open Quantum Materials Database", "space_group": "P4/nmm", "origin_choice": 2, "cell": {"a": 3.958, "c": 6.698}, "sites": [["Y", "2c", 0.25, 0.25, 0.3209], ["Co", "2a", 0.75, 0.25, 0], ["Si", "2c", 0.25, 0.25, 0.813]]}}, "notes_on_the_results": {"notes": ["Another structure of this formula, one built by analogy with a form of TbCoSi, in space group P4/nmm too, with much the same sites, lies 10 meV per atom above the crystal.", "In its magnetic order, a distortion strains the crystal by up to 1.0%, which is averaged out in the structure that is given."]}, "run_times": {"relaxation_and_ground_state": ["The learned potential PET-OMat, first guess at the structure, which DFT may not use (6 atoms): 8 s on 4 vCPUs (Intel Xeon).", "r²SCAN single point, 18 runs: from 7 s (6 atoms, 392 k-points, light settings) to 35 s (12 atoms, 200 k-points, spin-polarised, light settings) on 4 vCPUs, summing to 5.5 min.", "r²SCAN single point, 8 runs (12 atoms, spin-polarised): from 10 s (200 k-points, light settings) to 21 s (250 k-points, light settings) on 16 vCPUs (AMD EPYC), summing to 1.9 min.", "r²SCAN relaxation, 5 runs (spin-polarised): from 11 s (6 atoms, 384 k-points, 5 steps) to 38 s (12 atoms, 192 k-points, 8 steps) on 16 vCPUs (AMD EPYC), summing to 90 s.", "r²SCAN single point, 2 runs (spin-polarised, light settings): 23 s (6 atoms, 392 k-points) and 23 s (12 atoms, 196 k-points) on 4 vCPUs (AMD EPYC).", "r²SCAN single point (12 atoms, 200 k-points, spin-polarised, light settings): 3.1 min on 16 vCPUs (AMD EPYC).", "r²SCAN single point with band energies (12 atoms, 490 k-points, bands at 184 k-points, spin-polarised): 23 s on 16 vCPUs (AMD EPYC).", "Together these used 2.3 vCPU-hours."]}}